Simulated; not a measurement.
{"formula": "K2Mg(SeO3)2", "space_group": "R-3m", "property": "phonon spectrum", "method": {"name": "harmonic phonons by finite displacements in r²SCAN", "program": "The DFT code for the forces and phonopy 4.13 for the interpolation, with our own scripts for the force constants and sums", "known_error": "In our tests of r²SCAN on insulators without moments, the highest optical frequency at Γ, without any longitudinal shift, was typically 1.3% from the measured one (91 crystals) and the entropy at 298 K 1.2% (62), with nine in ten within about 6 and 4%, but one soft polar mode was 30% too low."}, "notes": ["The force constants are from frozen waves at 4 distinct wavevectors, on a superlattice that is at least 11 Å across.", "The LO–TO splitting is from Born charges and ε∞ found by perturbation theory with r²SCAN.", "The optical frequencies at Γ are without the shift of the longitudinal modes.", "The sums over the modes are given whether or not the crystal survives to each temperature, and leave out anharmonicity and thermal expansion.", "An instability between the calculated wavevectors could be missed, as could a weak one to a uniform strain.", "The Debye temperature is that of a Debye spectrum with the same mean frequency, and can lie far from the usual one, which rests on the sound waves.", "The dispersion's lines are in the reciprocal axes of the conventional cell, and run from Γ up to the wave that doubles the primitive cell. A point with * is interpolated, which is least sure for the lowest branches, and can make a real mode imaginary. At ζ = 0 the longitudinal modes have their shift for that direction.", "Wavevectors q are in the reciprocal axes of the conventional cell.", "The remaining notes are on the crystal's structure and ground state.", "The gap in r²SCAN is typically 20 to 30% too narrow, by our tests."], "structure": {"cell": {"a": 5.533, "c": 18.479}, "sites": [["K", "6c", 0, 0, 0.194], ["Mg", "3a", 0, 0, 0], ["Se", "6c", 0, 0, 0.3682], ["O", "18h", 0.1612, 0.8388, 0.5936]], "relaxed_in": "r²SCAN", "starting_structure": "a calculated one, made by putting other elements into a structure from the Materials Project or the Crystallography Open Database and relaxing it with the learned potential PET-OMat"}, "values": {"has_imaginary_modes": false, "highest_frequency_cm-1": 835, "optical_frequencies_at_gamma_cm-1": [68, 89, 89, 113, 113, 128, 128, 132, 135, 179, 183, 211, 211, 223, 223, 272, 305, 305, 355, 355, 386, 386, 494, 505, 733, 733, 740, 740, 822, 825], "highest_longitudinal_frequency_at_gamma_cm-1": 835, "frequencies_at_zone_boundary_cm-1": {"q = (0, 0, 3/2)": [44, 44, 66, 66, 72, 100, 122, 122, 127, 127, 133, 152, 154, 199, 214, 214, 222, 222, 276, 306, 306, 361, 361, 379, 379, 501, 545, 736, 736, 738, 738, 826, 835], "q = (0, 1/2, 1)": [67, 87, 88, 90, 100, 118, 128, 136, 137, 148, 151, 156, 177, 178, 185, 201, 247, 273, 278, 286, 337, 348, 378, 378, 400, 477, 488, 731, 748, 786, 806, 817, 824], "q = (1/2, 0, 1/2)": [68, 80, 84, 87, 89, 106, 120, 136, 138, 147, 162, 170, 175, 181, 183, 202, 248, 270, 274, 285, 342, 355, 372, 390, 397, 463, 500, 734, 744, 777, 807, 816, 832]}, "dispersion_cm-1": {"(ζ, 0, 0)": {"ζ = 0": [0, 0, 0, 68, 89, 113, 113, 113, 128, 128, 132, 135, 179, 183, 211, 211, 223, 228, 272, 305, 355, 355, 379, 386, 386, 494, 505, 733, 733, 740, 822, 825, 826], "ζ = 3/4*": [54, 72, 78, 93, 97, 110, 119, 123, 132, 137, 144, 154, 162, 175, 199, 208, 235, 244, 289, 296, 334, 358, 373, 375, 388, 482, 515, 733, 743, 754, 789, 821, 831], "ζ = 3/2": [67, 87, 88, 90, 100, 118, 128, 136, 137, 148, 151, 156, 177, 178, 185, 201, 247, 273, 278, 286, 337, 348, 378, 378, 400, 477, 488, 731, 748, 786, 806, 817, 824]}, "(ζ, ζ, 0)": {"ζ = 0": [0, 0, 0, 68, 89, 113, 113, 113, 128, 128, 132, 135, 179, 183, 211, 211, 223, 228, 272, 305, 355, 355, 379, 386, 386, 494, 505, 733, 733, 740, 822, 825, 826], "ζ = 1/3*": [61, 95, 99, 106, 112, 118, 132, 135, 139, 145, 152, 155, 158, 172, 175, 245, 245, 260, 289, 292, 295, 376, 377, 388, 389, 468, 491, 742, 742, 789, 808, 809, 826], "ζ = 1/2": [67, 87, 88, 90, 100, 118, 128, 136, 137, 148, 151, 156, 177, 178, 185, 201, 247, 273, 278, 286, 337, 348, 378, 378, 400, 477, 488, 731, 748, 786, 806, 817, 824]}, "(0, 0, ζ)": {"ζ = 0": [0, 0, 0, 68, 89, 89, 113, 113, 128, 128, 132, 135, 179, 211, 211, 223, 223, 223, 273, 305, 305, 355, 355, 386, 386, 505, 540, 733, 733, 740, 740, 825, 835], "ζ = 3/4*": [21, 21, 63, 70, 82, 82, 117, 117, 128, 128, 134, 141, 169, 213, 213, 213, 222, 222, 274, 305, 305, 358, 358, 383, 383, 503, 543, 734, 734, 739, 739, 826, 835], "ζ = 3/2": [44, 44, 66, 66, 72, 100, 122, 122, 127, 127, 133, 152, 154, 199, 214, 214, 222, 222, 276, 306, 306, 361, 361, 379, 379, 501, 545, 736, 736, 738, 738, 826, 835]}}, "density_of_states": {"bin_width_cm-1": 50, "percent_of_modes": [1, 12, 20, 12, 8, 7, 4, 12, 0, 5, 1, 0, 0, 0, 7, 3, 8]}, "mean_frequency_cm-1": 324, "mean_frequency_by_element_cm-1": {"K": 124, "Mg": 296, "Se": 264, "O": 415}, "debye_temperature_of_the_mean_frequency_K": 621, "widest_gap_cm-1": 186, "branch_groups": [{"branches": 25, "range_cm-1": [0, 400], "kinetic_energy_percent": {"O": 46, "K": 24, "Se": 19, "Mg": 12}}, {"branches": 2, "range_cm-1": [463, 545], "kinetic_energy_percent": {"O": 79, "Se": 16}}, {"branches": 6, "range_cm-1": [731, 835], "kinetic_energy_percent": {"O": 84, "Se": 16}}], "zero_point_energy_meV_per_atom": 60.2, "vibrational_free_energy_meV_per_atom": {"50 K": 60, "100 K": 57, "200 K": 45, "298 K": 24, "600 K": -78, "1000 K": -268}, "vibrational_entropy_J_per_K_mol_atoms": {"50 K": 2.1, "100 K": 7.4, "200 K": 16.9, "298 K": 24.2, "600 K": 39.4, "1000 K": 51.5}, "isochoric_heat_capacity_J_per_K_mol_atoms": {"50 K": 4.7, "100 K": 10.6, "200 K": 16.7, "298 K": 19.7, "600 K": 23.2, "1000 K": 24.3}, "isochoric_specific_heat_at_298_K_J_per_g_K": 0.609, "mean_on_site_force_constant_N_per_m": {"K": 40, "Mg": 138, "Se": 603, "O": 223}, "rms_displacement_along_one_axis_at_298_K_Å": {"K": 0.139, "Mg": 0.091, "Se": 0.085, "O": 0.114}, "rms_displacement_along_one_axis_at_0_K_Å": {"K": 0.063, "Mg": 0.053, "Se": 0.039, "O": 0.064}, "rms_displacement_by_axis_at_298_K_Å": {"K": {"c": 0.11, "perpendicular to c": 0.151}, "Mg": {"c": 0.101, "perpendicular to c": 0.085}, "Se": {"c": 0.089, "perpendicular to c": 0.084}, "O": {"c": 0.116, "perpendicular to c": 0.113}}}, "ground_state": {"method": "r²SCAN", "program": "dft", "energy_above_hull_meV_per_atom": 0, "magnetic_order": "none"}, "notes_on_the_results": {"notes": ["The zone's boundary is listed only where a wave doubles the cell. The softest mode there has 55% of its kinetic energy on Se and 36% on O, and moves the atoms mostly perpendicular to c."]}, "run_times": {"this_property": ["r²SCAN single point, 40 runs: from 8 s (11 atoms, 4×4×4 k-mesh) to 65 s (22 atoms, 32 k-points) on 4 vCPUs (Intel Xeon), summing to 22 min.", "r²SCAN DFPT permittivity and Born charges with their ground state (11 atoms, 4×4×4 k-mesh, further k-points of its own for the field's response): 8 s on 16 vCPUs (Intel Xeon).", "phonopy, phonon spectrum and thermal properties from given force constants (11 atoms): 4 s on 4 vCPUs (AMD EPYC).", "phonopy, phonon density of states from given force constants (11 atoms): 2 s on 4 vCPUs (AMD EPYC).", "phonopy, phonon dispersion from given force constants (11 atoms): 2 s on 4 vCPUs (AMD EPYC).", "Together these used 89 vCPU-minutes."]}}